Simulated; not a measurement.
{"series": "Crystals in Pnma with 4 Si, 4 Zr and 4 X in the primitive cell: Hall coefficients", "what_changes": "the element X, and at times its site or the structure's type", "about": "These values are gathered from the members' own records, and the series may have further members that aren't given here. A pair of members is compared in the methods that have both. The methods disagree on it if two put it in opposite orders, each by more than any stated margin, and it's otherwise too close to tell if one is within that margin. Signs are counted likewise. A percentage is null where the mean size is within the margin. Agreement between methods doesn't show that they're right.", "quantities": [{"quantity": "the mean weak-field Hall coefficient at 295 K, for equal mean free paths, in 1e-10 m³/C", "methods_and_checks": ["Plane-wave PAW DFT, on perfect crystals at zero pressure, some of which may really be disordered, or stable only at another pressure or temperature. The main method is r²SCAN. Every method takes the main one's 0 K lattice. The transport is semiclassical, and the scattering isn't calculated: all states are assumed to have equal paths. The mean is a third of the Hall tensor's trace, and is negative for electrons. Our Hall coefficients missed their lab check, which was fixed beforehand for equal paths. In 15 nonmagnetic compounds at room temperature, two of them silicides and none an aluminide, the main method's differed from the measured ones by a median 59%, with one sign wrong, and 5 of 14 elements' signs were wrong too. For equal times the compounds' differed by 57%, with no sign wrong. With the phonons' own scattering they differed by 39%, with no sign wrong, in the 14 that gave a value. Most of the measurements are of films or were read off figures, and three doubtful ones were left out. Other studies of three of our worst misses, which we looked for only afterwards, differ from those used by up to tenfold and lie nearer to ours, so these figures may overstate our errors up to twofold."], "members": [{"member": "ZrNiSi (Pnma)", "note": "In r²SCAN its bands' parts of the mean Hall coefficient for equal paths nearly cancel, so unequal scattering could change even its sign.", "r²SCAN": -19.0, "PBEsol": -21.4, "LAK": -15.8, "HSE06": -19.6, "r²SCAN with spin–orbit coupling": -18.7}, {"member": "ZrCuSi (Pnma)", "note": "In HSE06 the program warned of a possible lower state, with a gap or unpaired spins, though true metals can get that warning too. None was searched for.", "r²SCAN": 2.84, "PBEsol": 2.97, "LAK": 2.92, "HSE06": 2.94, "r²SCAN with spin–orbit coupling": 2.94}, {"member": "ZrMoSi (Pnma)", "note": "For a field along at least one axis, the Hall coefficient's sign depends on the scattering. In r²SCAN its bands' parts of the mean Hall coefficient for equal paths nearly cancel, so unequal scattering could change even its sign.", "r²SCAN": -1.02, "PBEsol": -2.18, "LAK": 0.119, "HSE06": 1.87, "r²SCAN with spin–orbit coupling": -0.819}, {"member": "ZrPdSi (Pnma)", "note": "In LAK, HSE06 and r²SCAN with spin–orbit coupling its Fermi surface is small, so a slight shift of its bands or slight doping could change these values greatly. In r²SCAN its bands' parts of the mean Hall coefficient for equal paths nearly cancel, so unequal scattering could change even its sign.", "r²SCAN": -18.8, "PBEsol": -18.0, "LAK": -13.4, "HSE06": 3.47, "r²SCAN with spin–orbit coupling": -15.9}, {"member": "ZrOsSi (Pnma)", "note": "In LAK its Fermi surface is small, so a slight shift of its bands or slight doping could change these values greatly. It has a gap, or nearly one, in HSE06, so it may be no metal. A hybrid's coarse mesh can open a false gap. For a field along at least one axis, the Hall coefficient's sign depends on the scattering. In r²SCAN its bands' parts of the mean Hall coefficient for equal paths nearly cancel, so unequal scattering could change even its sign. There's no value in HSE06.", "r²SCAN": 31.9, "PBEsol": 19.1, "LAK": -3.99, "r²SCAN with spin–orbit coupling": 24.4}, {"member": "ZrIrSi (Pnma)", "note": "In HSE06 the program warned of a possible lower state, with a gap or unpaired spins, though true metals can get that warning too. None was searched for. The mean Hall coefficient's sign depends on the scattering: r²SCAN's for equal paths is the opposite of that for equal times, and so may be wrong. In r²SCAN its bands' parts of the mean Hall coefficient for equal paths nearly cancel, so unequal scattering could change even its sign.", "r²SCAN": 0.051, "PBEsol": 0.063, "LAK": 0.024, "HSE06": -0.257, "r²SCAN with spin–orbit coupling": -0.559}, {"member": "ZrPtSi (Pnma)", "note": "In HSE06 and r²SCAN with spin–orbit coupling its Fermi surface is small, so a slight shift of its bands or slight doping could change these values greatly. The mean Hall coefficient's sign depends on the scattering: r²SCAN's for equal paths is the opposite of that for equal times, and so may be wrong. In r²SCAN its bands' parts of the mean Hall coefficient for equal paths nearly cancel, so unequal scattering could change even its sign.", "r²SCAN": 0.071, "PBEsol": 6.88, "LAK": -0.74, "HSE06": -6.4, "r²SCAN with spin–orbit coupling": -4.58}], "agreement": {"margin": 0.05, "all methods": {"on_each_member's_sign": {"agree": 2, "disagree": 5}, "on_each_pair's_order": {"agree": 9, "disagree": 12}}, "PBEsol against r²SCAN": {"on_each_member's_sign": {"agree": 7, "disagree": 0}, "on_each_pair's_order": {"agree": 19, "disagree": 1, "too_close_to_tell": 1}, "mean_difference": -1.23, "mean_absolute_difference_as_percent_of_the_mean_size": 32.7, "mean_absolute_difference_in_changes_between_members_as_percent_of_their_mean_size": 33.8}, "LAK against r²SCAN": {"on_each_member's_sign": {"agree": 3, "disagree": 3, "too_close_to_tell": 1}, "on_each_pair's_order": {"agree": 14, "disagree": 6, "too_close_to_tell": 1}, "mean_difference": -3.84, "mean_absolute_difference_as_percent_of_the_mean_size": 63.2, "mean_absolute_difference_in_changes_between_members_as_percent_of_their_mean_size": 67.5}, "r²SCAN with spin–orbit coupling against r²SCAN": {"on_each_member's_sign": {"agree": 5, "disagree": 2}, "on_each_pair's_order": {"agree": 19, "disagree": 1, "too_close_to_tell": 1}, "mean_difference": -1.32, "mean_absolute_difference_as_percent_of_the_mean_size": 22.1, "mean_absolute_difference_in_changes_between_members_as_percent_of_their_mean_size": 21.3}, "HSE06 against r²SCAN": {"on_each_member's_sign": {"agree": 2, "disagree": 4}, "on_each_pair's_order": {"agree": 8, "disagree": 6, "too_close_to_tell": 1}, "mean_difference": 2.98, "mean_absolute_difference_as_percent_of_the_mean_size": 78.1, "mean_absolute_difference_in_changes_between_members_as_percent_of_their_mean_size": 92.6}}}, {"quantity": "the mean weak-field Hall coefficient at 295 K, for equal relaxation times, in 1e-10 m³/C", "methods_and_checks": ["Plane-wave PAW DFT, on perfect crystals at zero pressure, some of which may really be disordered, or stable only at another pressure or temperature. The main method is r²SCAN. Every method takes the main one's 0 K lattice. The transport is semiclassical, and the scattering isn't calculated: all states are assumed to have equal times. The mean is a third of the Hall tensor's trace, and is negative for electrons. Our Hall coefficients missed their lab check, which was fixed beforehand for equal paths. In 15 nonmagnetic compounds at room temperature, two of them silicides and none an aluminide, the main method's differed from the measured ones by a median 59%, with one sign wrong, and 5 of 14 elements' signs were wrong too. For equal times the compounds' differed by 57%, with no sign wrong. With the phonons' own scattering they differed by 39%, with no sign wrong, in the 14 that gave a value. Most of the measurements are of films or were read off figures, and three doubtful ones were left out. Other studies of three of our worst misses, which we looked for only afterwards, differ from those used by up to tenfold and lie nearer to ours, so these figures may overstate our errors up to twofold."], "members": [{"member": "ZrNiSi (Pnma)", "note": "In r²SCAN its bands' parts of the mean Hall coefficient for equal paths nearly cancel, so unequal scattering could change even its sign.", "r²SCAN": -4.34, "PBEsol": -3.28, "LAK": -5.42, "HSE06": -11.8, "r²SCAN with spin–orbit coupling": -1.46}, {"member": "ZrCuSi (Pnma)", "note": "In HSE06 the program warned of a possible lower state, with a gap or unpaired spins, though true metals can get that warning too. None was searched for.", "r²SCAN": 3.52, "PBEsol": 3.64, "LAK": 3.65, "HSE06": 3.98, "r²SCAN with spin–orbit coupling": 3.7}, {"member": "ZrMoSi (Pnma)", "note": "For a field along at least one axis, the Hall coefficient's sign depends on the scattering. In r²SCAN its bands' parts of the mean Hall coefficient for equal paths nearly cancel, so unequal scattering could change even its sign.", "r²SCAN": -2.17, "PBEsol": -2.9, "LAK": -1.86, "HSE06": -1.21, "r²SCAN with spin–orbit coupling": -2.15}, {"member": "ZrPdSi (Pnma)", "note": "In LAK, HSE06 and r²SCAN with spin–orbit coupling its Fermi surface is small, so a slight shift of its bands or slight doping could change these values greatly. In r²SCAN its bands' parts of the mean Hall coefficient for equal paths nearly cancel, so unequal scattering could change even its sign.", "r²SCAN": -42.3, "PBEsol": -39.0, "LAK": -38.5, "HSE06": -22.6, "r²SCAN with spin–orbit coupling": -35.2}, {"member": "ZrOsSi (Pnma)", "note": "In LAK its Fermi surface is small, so a slight shift of its bands or slight doping could change these values greatly. It has a gap, or nearly one, in HSE06, so it may be no metal. A hybrid's coarse mesh can open a false gap. For a field along at least one axis, the Hall coefficient's sign depends on the scattering. In r²SCAN its bands' parts of the mean Hall coefficient for equal paths nearly cancel, so unequal scattering could change even its sign. There's no value in HSE06.", "r²SCAN": 69.2, "PBEsol": 35.2, "LAK": 144.0, "r²SCAN with spin–orbit coupling": 71.5}, {"member": "ZrIrSi (Pnma)", "note": "In HSE06 the program warned of a possible lower state, with a gap or unpaired spins, though true metals can get that warning too. None was searched for. The mean Hall coefficient's sign depends on the scattering: r²SCAN's for equal paths is the opposite of that for equal times, and so may be wrong. In r²SCAN its bands' parts of the mean Hall coefficient for equal paths nearly cancel, so unequal scattering could change even its sign.", "r²SCAN": -0.315, "PBEsol": -0.028, "LAK": -0.563, "HSE06": -0.62, "r²SCAN with spin–orbit coupling": -0.574}, {"member": "ZrPtSi (Pnma)", "note": "In HSE06 and r²SCAN with spin–orbit coupling its Fermi surface is small, so a slight shift of its bands or slight doping could change these values greatly. The mean Hall coefficient's sign depends on the scattering: r²SCAN's for equal paths is the opposite of that for equal times, and so may be wrong. In r²SCAN its bands' parts of the mean Hall coefficient for equal paths nearly cancel, so unequal scattering could change even its sign.", "r²SCAN": -37.7, "PBEsol": -32.7, "LAK": -38.0, "HSE06": -36.6, "r²SCAN with spin–orbit coupling": -33.2}], "agreement": {"margin": 0.05, "all methods": {"on_each_member's_sign": {"agree": 6, "disagree": 0, "too_close_to_tell": 1}, "on_each_pair's_order": {"agree": 19, "disagree": 2}}, "PBEsol against r²SCAN": {"on_each_member's_sign": {"agree": 6, "disagree": 0, "too_close_to_tell": 1}, "on_each_pair's_order": {"agree": 21, "disagree": 0}, "mean_difference": -3.57, "mean_absolute_difference_as_percent_of_the_mean_size": 27.9, "mean_absolute_difference_in_changes_between_members_as_percent_of_their_mean_size": 29.9}, "LAK against r²SCAN": {"on_each_member's_sign": {"agree": 7, "disagree": 0}, "on_each_pair's_order": {"agree": 21, "disagree": 0}, "mean_difference": 11.1, "mean_absolute_difference_as_percent_of_the_mean_size": 50.6, "mean_absolute_difference_in_changes_between_members_as_percent_of_their_mean_size": 56.2}, "r²SCAN with spin–orbit coupling against r²SCAN": {"on_each_member's_sign": {"agree": 7, "disagree": 0}, "on_each_pair's_order": {"agree": 20, "disagree": 1}, "mean_difference": 2.39, "mean_absolute_difference_as_percent_of_the_mean_size": 10.8, "mean_absolute_difference_in_changes_between_members_as_percent_of_their_mean_size": 8.0}, "HSE06 against r²SCAN": {"on_each_member's_sign": {"agree": 6, "disagree": 0}, "on_each_pair's_order": {"agree": 14, "disagree": 1}, "mean_difference": 2.41, "mean_absolute_difference_as_percent_of_the_mean_size": 33.2, "mean_absolute_difference_in_changes_between_members_as_percent_of_their_mean_size": 40.9}}}, {"quantity": "the transverse magnetoresistance at 295 K, in 10 T and for a path of 10 nm, in %", "methods_and_checks": ["Plane-wave PAW DFT, on perfect crystals at zero pressure, some of which may really be disordered, or stable only at another pressure or temperature. The main method is r²SCAN. Every method takes the main one's 0 K lattice. The transport is semiclassical, and the scattering isn't calculated: all states are assumed to have equal paths. It's a mean over three axes at right angles, and has no lab check."], "members": [{"member": "ZrNiSi (Pnma)", "r²SCAN": 3.2, "PBEsol": 3.2, "LAK": 3.1, "HSE06": 3.6, "r²SCAN with spin–orbit coupling": 4.5}, {"member": "ZrCuSi (Pnma)", "note": "In HSE06 the program warned of a possible lower state, with a gap or unpaired spins, though true metals can get that warning too. None was searched for.", "r²SCAN": 1.5, "PBEsol": 1.6, "LAK": 1.5, "HSE06": 1.5, "r²SCAN with spin–orbit coupling": 2.3}, {"member": "ZrMoSi (Pnma)", "r²SCAN": 3.2, "PBEsol": 3.1, "LAK": 3.2, "HSE06": 3.2, "r²SCAN with spin–orbit coupling": 4.0}, {"member": "ZrPdSi (Pnma)", "note": "In LAK, HSE06 and r²SCAN with spin–orbit coupling its Fermi surface is small, so a slight shift of its bands or slight doping could change these values greatly.", "r²SCAN": 4.3, "PBEsol": 4.3, "LAK": 4.6, "HSE06": 5.4, "r²SCAN with spin–orbit coupling": 6.4}, {"member": "ZrOsSi (Pnma)", "note": "In LAK its Fermi surface is small, so a slight shift of its bands or slight doping could change these values greatly. It has a gap, or nearly one, in HSE06, so it may be no metal. A hybrid's coarse mesh can open a false gap. There's no value in HSE06.", "r²SCAN": 2.7, "PBEsol": 2.2, "LAK": 2.9, "r²SCAN with spin–orbit coupling": 3.0}, {"member": "ZrIrSi (Pnma)", "note": "In HSE06 the program warned of a possible lower state, with a gap or unpaired spins, though true metals can get that warning too. None was searched for.", "r²SCAN": 1.1, "PBEsol": 1.2, "LAK": 1.1, "HSE06": 1.1, "r²SCAN with spin–orbit coupling": 1.5}, {"member": "ZrPtSi (Pnma)", "note": "In HSE06 and r²SCAN with spin–orbit coupling its Fermi surface is small, so a slight shift of its bands or slight doping could change these values greatly.", "r²SCAN": 4.1, "PBEsol": 3.8, "LAK": 4.1, "HSE06": 4.6, "r²SCAN with spin–orbit coupling": 5.0}], "agreement": {"margin": 0.01, "all methods": {"on_each_member's_sign": {"agree": 7, "disagree": 0}, "on_each_pair's_order": {"agree": 20, "disagree": 1}}, "PBEsol against r²SCAN": {"on_each_member's_sign": {"agree": 7, "disagree": 0}, "on_each_pair's_order": {"agree": 20, "disagree": 0, "too_close_to_tell": 1}, "mean_difference": -0.1, "mean_absolute_difference_as_percent_of_the_mean_size": 5.5, "mean_absolute_difference_in_changes_between_members_as_percent_of_their_mean_size": 17.6}, "LAK against r²SCAN": {"on_each_member's_sign": {"agree": 7, "disagree": 0}, "on_each_pair's_order": {"agree": 20, "disagree": 0, "too_close_to_tell": 1}, "mean_difference": 0.0571, "mean_absolute_difference_as_percent_of_the_mean_size": 3.0, "mean_absolute_difference_in_changes_between_members_as_percent_of_their_mean_size": 10.5}, "r²SCAN with spin–orbit coupling against r²SCAN": {"on_each_member's_sign": {"agree": 7, "disagree": 0}, "on_each_pair's_order": {"agree": 20, "disagree": 0, "too_close_to_tell": 1}, "mean_difference": 0.943, "mean_absolute_difference_as_percent_of_the_mean_size": 32.8, "mean_absolute_difference_in_changes_between_members_as_percent_of_their_mean_size": 47.7}, "HSE06 against r²SCAN": {"on_each_member's_sign": {"agree": 6, "disagree": 0}, "on_each_pair's_order": {"agree": 14, "disagree": 0, "too_close_to_tell": 1}, "mean_difference": 0.333, "mean_absolute_difference_as_percent_of_the_mean_size": 11.5, "mean_absolute_difference_in_changes_between_members_as_percent_of_their_mean_size": 31.1}}}]}